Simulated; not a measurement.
{"formula": "TaFeGe", "space_group": "P4/nmm", "property": "magnetocrystalline anisotropy and orbital moments", "method": {"name": "r²SCAN with spin–orbit coupling, in the projected form, by second variation, summed by tetrahedra", "program": "dft", "known_error": "On 20 ferromagnetic metals in our tests, given their measured structures and orders, it had the measured easy direction for 16 and the anisotropy constant within a factor of two for 10, but another order can reverse its sign. r²SCAN has no unique form for spins that can tilt. On 60 random magnets with small cells, in the DFT code but with smearing, older PAW data and coarser k-meshes, the spin–orbit part in its multicollinear form, which we trust less, differed from the projected form's by a median of 21%, and had the other sign for 6. In the projected form, second variation came within 10% of self-consistent runs for 56 of the 58 of those that had both."}, "notes": ["These values belong to the calculated collinear order, which may well not be the real one, and another order would have others.", "With so heavy an element, second variation can be a third off a self-consistent result.", "The anisotropy is for 0 K, and includes the dipolar energy. We haven't tested the orbital moments against measurements.", "The remaining notes are on the crystal's structure and ground state.", "r²SCAN can give a metal moments that are too large, or that the real one lacks, and can choose the wrong order."], "values": {"anisotropy_constant_MJ_per_m3": -9.86, "anisotropy_energy_meV_per_magnetic_atom": -2.7, "easy_plane_at_right_angles_to": "c", "direction_is_clear_of_the_k_point_error": true, "orbital_moments_μB": {"spins along c": {"Ta": -0.004, "Fe": 0.078, "Ge": 0.008}, "spins along a": {"Ta": -0.014, "Fe": 0.129, "Ge": 0.0}}}, "structure": {"origin_choice": 2, "cell": {"a": 3.575, "c": 6.899}, "sites": [["Ta", "2c", 0.25, 0.25, 0.367], ["Fe", "2a", 0.75, 0.25, 0], ["Ge", "2c", 0.25, 0.25, 0.7523]], "relaxed_in": "r²SCAN", "starting_structure": "a calculated one from the Alexandria database"}, "ground_state": {"method": "r²SCAN", "program": "dft", "energy_above_hull_meV_per_atom": 0, "magnetic_order": "antiferromagnetic"}, "notes_on_the_results": {"notes": ["In the calculated order, spins are parallel out to 5.65 Å, and opposed in all of the Fe–Fe pairs at 6.90 Å and in none at 7.15 Å. The real crystal's pattern can be another.", "Spin–orbit coupling is added to the collinear state by second variation. In r²SCAN the spin moments within atomic spheres are Ta ±0.04, Fe ±2.74 μB.", "The spins lie in the plane at right angles to c. Along c they cost 2.71 meV per magnetic atom more, so K = −9.86 MJ/m³, to within about 0.22 from the k-points and how they are summed.", "In meV per magnetic atom, the energy along a less that along c is made of −2.44 from spin–orbit coupling in second variation with smearing, −0.12 from removing the smearing and −0.16 from the dipolar fields between the atoms (without a sample's shape). Half the change in each element's spin–orbit energy is Ta −1.68, Fe −0.57, Ge −0.13. That splits what two elements cause together equally between them, and would add up to the first part if second order were exact.", "Orbital moments are means over a site's atoms, projected on orthogonalised (Löwdin) atomic orbitals, in second variation, and positive where parallel to the atom's spin.", "The dipolar part is summed over the spin density of the run without spin–orbit coupling. It leaves out each atom's field on itself, taking an atom to be all the points that lie nearest to it.", "In its projected form, r²SCAN sees the spin density only along the direction that is being tested, so a tilt of the spins away from that direction has no exchange field.", "The finest k-mesh has 2,904 points. The directions' energies are summed on it by tetrahedra, which have no smearing but converge more slowly with the k-mesh. The density, the spin and orbital moments and the elements' shares have a Gaussian smearing of 0.1 eV. The PAW data and the cutoff, of 561 eV, are the defaults of the DFT code."]}, "run_times": {"this_property": ["r²SCAN single point (12 atoms, 363 k-points, spin-polarised): 29 s on 4 vCPUs (Intel Xeon).", "NumPy and SciPy, dipolar sum over the spin density: 5 s on 4 vCPUs (Intel Xeon).", "r²SCAN single point with force-theorem magnetic anisotropy, continued from the converged state (12 atoms, 363 k-points, 2,904-point k-mesh for the non-self-consistent bands, spin-polarised): 6.2 min on 4 vCPUs (Intel Xeon).", "Together these used 27 vCPU-minutes."]}}